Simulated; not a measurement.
{"series": "A free film of polar orthorhombic (Pca2₁) HfO2 with (101) faces, 8 layers of cations thick, with 1 × (OH⁻ added on the polarisation's positive face and H⁺ added on its negative one) in the cell", "what_changes": "the strain", "about": "These values are gathered from the members' own records, and the series may have further members that aren't given here. A pair of members is compared in the methods that have both. The methods disagree on it if two put it in opposite orders, each by more than any stated margin, and it's otherwise too close to tell if one is within that margin. Signs are counted likewise. A percentage is null where the mean size is within the margin. Agreement between methods doesn't show that they're right.", "quantities": [{"quantity": "the mean surface energy of its two faces, against free H2O at 0 K, in J/m²", "methods_and_checks": ["Single points, in VASP unless another code is named, on r²SCAN+rVV10 structures that the learned potential PET-MAD searched, at 0 K with static nuclei. One-shot HSE06 is HSE06's energy and levels on r²SCAN+rVV10's orbitals, without self-consistency. It hasn't been checked against measurements. A search with twice the effort, from another seed, found a lower form, by over 0.02 J/m², in 3 of 34 films with an ending or moved ions that keep their phase. The largest gain was 0.09 J/m², or 8% of their mean surface energy. The records give the forms so found, but a film with no such start may have missed as much."], "members": [{"member": "at -3% biaxial strain", "note": "The bare film that its change counts from is only metastable, 0.24 J/m² over one that has left the phase, in r²SCAN+rVV10.", "r²SCAN+rVV10": 1.434, "r²SCAN": 1.212, "PBEsol": 1.124, "LDA": 1.29, "one-shot HSE06": 1.132, "HSE06": 1.127}, {"member": "at -1.5% biaxial strain", "note": "The bare film that its change counts from is only metastable, 0.10 J/m² over one that has left the phase, in r²SCAN+rVV10.", "r²SCAN+rVV10": 1.5, "r²SCAN": 1.281, "PBEsol": 1.193, "LDA": 1.357, "one-shot HSE06": 1.2, "HSE06": 1.196}, {"member": "at its crystal's own lattice", "note": "The bare film that its change counts from is only metastable, 0.27 J/m² over one that has left the phase, in r²SCAN+rVV10.", "r²SCAN+rVV10": 1.552, "r²SCAN": 1.335, "PBEsol": 1.249, "LDA": 1.411, "one-shot HSE06": 1.252, "HSE06": 1.247}, {"member": "at +1.5% biaxial strain", "note": "The bare film that its change counts from is only metastable, 0.25 J/m² over one that has left the phase, in r²SCAN+rVV10.", "r²SCAN+rVV10": 1.583, "r²SCAN": 1.357, "PBEsol": 1.258, "LDA": 1.402, "one-shot HSE06": 1.243, "HSE06": 1.237}, {"member": "at +3% biaxial strain", "note": "The bare film that its change counts from is only metastable, 0.20 J/m² over one that has left the phase, in r²SCAN+rVV10.", "r²SCAN+rVV10": 1.532, "r²SCAN": 1.313, "PBEsol": 1.217, "LDA": 1.359, "one-shot HSE06": 1.201, "HSE06": 1.196}, {"member": "with its lattice free", "r²SCAN+rVV10": 1.464, "r²SCAN": 1.263, "PBEsol": 1.163, "LDA": 1.278, "one-shot HSE06": 1.171, "HSE06": 1.167}], "agreement": {"margin": 0.02, "all methods": {"on_each_member's_sign": {"agree": 6, "disagree": 0}, "on_each_pair's_order": {"agree": 10, "disagree": 0, "too_close_to_tell": 5}}, "r²SCAN against r²SCAN+rVV10": {"on_each_member's_sign": {"agree": 6, "disagree": 0}, "on_each_pair's_order": {"agree": 13, "disagree": 0, "too_close_to_tell": 2}, "mean_difference": -0.217, "mean_absolute_difference_as_percent_of_the_mean_size": 14.4, "mean_absolute_difference_in_changes_between_members_as_percent_of_their_mean_size": 13.4}, "PBEsol against r²SCAN+rVV10": {"on_each_member's_sign": {"agree": 6, "disagree": 0}, "on_each_pair's_order": {"agree": 13, "disagree": 0, "too_close_to_tell": 2}, "mean_difference": -0.31, "mean_absolute_difference_as_percent_of_the_mean_size": 20.5, "mean_absolute_difference_in_changes_between_members_as_percent_of_their_mean_size": 15.3}, "LDA against r²SCAN+rVV10": {"on_each_member's_sign": {"agree": 6, "disagree": 0}, "on_each_pair's_order": {"agree": 11, "disagree": 0, "too_close_to_tell": 4}, "mean_difference": -0.161, "mean_absolute_difference_as_percent_of_the_mean_size": 10.7, "mean_absolute_difference_in_changes_between_members_as_percent_of_their_mean_size": 35.4}, "one-shot HSE06 against r²SCAN+rVV10": {"on_each_member's_sign": {"agree": 6, "disagree": 0}, "on_each_pair's_order": {"agree": 12, "disagree": 0, "too_close_to_tell": 3}, "mean_difference": -0.311, "mean_absolute_difference_as_percent_of_the_mean_size": 20.6, "mean_absolute_difference_in_changes_between_members_as_percent_of_their_mean_size": 31.7}, "HSE06 against r²SCAN+rVV10": {"on_each_member's_sign": {"agree": 6, "disagree": 0}, "on_each_pair's_order": {"agree": 12, "disagree": 0, "too_close_to_tell": 3}, "mean_difference": -0.316, "mean_absolute_difference_as_percent_of_the_mean_size": 20.9, "mean_absolute_difference_in_changes_between_members_as_percent_of_their_mean_size": 32.9}}}, {"quantity": "the film's energy over the compound's usual crystal, against free H2O at 0 K, in meV per cation", "methods_and_checks": ["Single points, in VASP unless another code is named, on r²SCAN+rVV10 structures that the learned potential PET-MAD searched, at 0 K with static nuclei. One-shot HSE06 is HSE06's energy and levels on r²SCAN+rVV10's orbitals, without self-consistency. It hasn't been checked against measurements. A search with twice the effort, from another seed, found a lower form, by over 0.02 J/m², in 3 of 34 films with an ending or moved ions that keep their phase. The largest gain was 0.09 J/m², or 8% of their mean surface energy. The records give the forms so found, but a film with no such start may have missed as much."], "members": [{"member": "at -3% biaxial strain", "note": "The bare film that its change counts from is only metastable, 0.24 J/m² over one that has left the phase, in r²SCAN+rVV10.", "r²SCAN+rVV10": 511.8, "r²SCAN": 481.2, "PBEsol": 440.6, "LDA": 436.1, "one-shot HSE06": 462.3, "HSE06": 461.4}, {"member": "at -1.5% biaxial strain", "note": "The bare film that its change counts from is only metastable, 0.10 J/m² over one that has left the phase, in r²SCAN+rVV10.", "r²SCAN+rVV10": 478.3, "r²SCAN": 440.8, "PBEsol": 408.5, "LDA": 423.3, "one-shot HSE06": 425.1, "HSE06": 424.4}, {"member": "at its crystal's own lattice", "note": "The bare film that its change counts from is only metastable, 0.27 J/m² over one that has left the phase, in r²SCAN+rVV10.", "r²SCAN+rVV10": 485.4, "r²SCAN": 440.9, "PBEsol": 414.6, "LDA": 449.2, "one-shot HSE06": 427.3, "HSE06": 426.7}, {"member": "at +1.5% biaxial strain", "note": "The bare film that its change counts from is only metastable, 0.25 J/m² over one that has left the phase, in r²SCAN+rVV10.", "r²SCAN+rVV10": 526.2, "r²SCAN": 471.2, "PBEsol": 444.8, "LDA": 494.1, "one-shot HSE06": 451.0, "HSE06": 449.9}, {"member": "at +3% biaxial strain", "note": "The bare film that its change counts from is only metastable, 0.20 J/m² over one that has left the phase, in r²SCAN+rVV10.", "r²SCAN+rVV10": 576.2, "r²SCAN": 514.6, "PBEsol": 490.7, "LDA": 558.2, "one-shot HSE06": 495.7, "HSE06": 494.5}, {"member": "with its lattice free", "r²SCAN+rVV10": 460.4, "r²SCAN": 420.5, "PBEsol": 390.3, "LDA": 411.5, "one-shot HSE06": 404.5, "HSE06": 403.9}], "agreement": {"margin": 3.0, "all methods": {"on_each_member's_sign": {"agree": 6, "disagree": 0}, "on_each_pair's_order": {"agree": 12, "disagree": 2, "too_close_to_tell": 1}}, "r²SCAN against r²SCAN+rVV10": {"on_each_member's_sign": {"agree": 6, "disagree": 0}, "on_each_pair's_order": {"agree": 13, "disagree": 1, "too_close_to_tell": 1}, "mean_difference": -44.9, "mean_absolute_difference_as_percent_of_the_mean_size": 8.9, "mean_absolute_difference_in_changes_between_members_as_percent_of_their_mean_size": 28.3}, "PBEsol against r²SCAN+rVV10": {"on_each_member's_sign": {"agree": 6, "disagree": 0}, "on_each_pair's_order": {"agree": 15, "disagree": 0}, "mean_difference": -74.8, "mean_absolute_difference_as_percent_of_the_mean_size": 14.8, "mean_absolute_difference_in_changes_between_members_as_percent_of_their_mean_size": 15.1}, "LDA against r²SCAN+rVV10": {"on_each_member's_sign": {"agree": 6, "disagree": 0}, "on_each_pair's_order": {"agree": 14, "disagree": 1}, "mean_difference": -44.3, "mean_absolute_difference_as_percent_of_the_mean_size": 8.8, "mean_absolute_difference_in_changes_between_members_as_percent_of_their_mean_size": 49.4}, "one-shot HSE06 against r²SCAN+rVV10": {"on_each_member's_sign": {"agree": 6, "disagree": 0}, "on_each_pair's_order": {"agree": 13, "disagree": 1, "too_close_to_tell": 1}, "mean_difference": -62.1, "mean_absolute_difference_as_percent_of_the_mean_size": 12.3, "mean_absolute_difference_in_changes_between_members_as_percent_of_their_mean_size": 29.8}, "HSE06 against r²SCAN+rVV10": {"on_each_member's_sign": {"agree": 6, "disagree": 0}, "on_each_pair's_order": {"agree": 13, "disagree": 1, "too_close_to_tell": 1}, "mean_difference": -62.9, "mean_absolute_difference_as_percent_of_the_mean_size": 12.4, "mean_absolute_difference_in_changes_between_members_as_percent_of_their_mean_size": 30.2}}}, {"quantity": "the film's gap, in eV", "methods_and_checks": ["Single points, in VASP unless another code is named, on r²SCAN+rVV10 structures that the learned potential PET-MAD searched, at 0 K with static nuclei. One-shot HSE06 is HSE06's energy and levels on r²SCAN+rVV10's orbitals, without self-consistency. The crystals' ionisation energies in HSE06, one-shot or self-consistent, against 9 from photoemission on oxides and GaN: 7% off on average (our mark is 10%), and 3 are too large in size; the changes between them are 71% off (mark 50%), and 24 of 27 go the right way. This missed our marks. A search with twice the effort, from another seed, found a lower form, by over 0.02 J/m², in 3 of 34 films with an ending or moved ions that keep their phase. The largest gain was 0.09 J/m², or 8% of their mean surface energy. The records give the forms so found, but a film with no such start may have missed as much. With hydrogen on the faces, the levels depend on which of several nearly tied arrangements is lowest. In 33 of our first 94 watered films with several forms, those within 0.1 eV of each other differed by over 0.5 eV in the vacuum's step, and by up to 1.9 eV, or 30% of an ionisation energy. One-shot gaps are wider than self-consistent ones by 10% in TiO2, 32% in CeO2, and within 5% of them in our other compounds that had both."], "members": [{"member": "at -3% biaxial strain", "note": "The bare film that its change counts from is only metastable, 0.24 J/m² over one that has left the phase, in r²SCAN+rVV10.", "r²SCAN+rVV10": 4.27, "one-shot HSE06": 5.47, "HSE06": 5.33}, {"member": "at -1.5% biaxial strain", "note": "The bare film that its change counts from is only metastable, 0.10 J/m² over one that has left the phase, in r²SCAN+rVV10.", "r²SCAN+rVV10": 4.41, "one-shot HSE06": 5.45, "HSE06": 5.31}, {"member": "at its crystal's own lattice", "note": "The bare film that its change counts from is only metastable, 0.27 J/m² over one that has left the phase, in r²SCAN+rVV10.", "r²SCAN+rVV10": 4.43, "one-shot HSE06": 5.44, "HSE06": 5.29}, {"member": "at +1.5% biaxial strain", "note": "The bare film that its change counts from is only metastable, 0.25 J/m² over one that has left the phase, in r²SCAN+rVV10.", "r²SCAN+rVV10": 3.63, "one-shot HSE06": 4.65, "HSE06": 4.4}, {"member": "at +3% biaxial strain", "note": "The bare film that its change counts from is only metastable, 0.20 J/m² over one that has left the phase, in r²SCAN+rVV10.", "r²SCAN+rVV10": 3.62, "one-shot HSE06": 4.63, "HSE06": 4.39}, {"member": "with its lattice free", "r²SCAN+rVV10": 4.53, "one-shot HSE06": 5.64, "HSE06": 5.5}], "agreement": {"margin": 0.05, "all methods": {"on_each_member's_sign": {"agree": 6, "disagree": 0}, "on_each_pair's_order": {"agree": 11, "disagree": 0, "too_close_to_tell": 4}}, "one-shot HSE06 against r²SCAN+rVV10": {"on_each_member's_sign": {"agree": 6, "disagree": 0}, "on_each_pair's_order": {"agree": 11, "disagree": 0, "too_close_to_tell": 4}, "mean_difference": 1.07, "mean_absolute_difference_as_percent_of_the_mean_size": 25.7, "mean_absolute_difference_in_changes_between_members_as_percent_of_their_mean_size": 17.9}, "HSE06 against r²SCAN+rVV10": {"on_each_member's_sign": {"agree": 6, "disagree": 0}, "on_each_pair's_order": {"agree": 11, "disagree": 0, "too_close_to_tell": 4}, "mean_difference": 0.888, "mean_absolute_difference_as_percent_of_the_mean_size": 21.4, "mean_absolute_difference_in_changes_between_members_as_percent_of_their_mean_size": 29.5}}}, {"quantity": "the crystal's ionisation energy through the film's faces, as their mean, in eV", "methods_and_checks": ["Single points, in VASP unless another code is named, on r²SCAN+rVV10 structures that the learned potential PET-MAD searched, at 0 K with static nuclei. One-shot HSE06 is HSE06's energy and levels on r²SCAN+rVV10's orbitals, without self-consistency. The crystals' ionisation energies in HSE06, one-shot or self-consistent, against 9 from photoemission on oxides and GaN: 7% off on average (our mark is 10%), and 3 are too large in size; the changes between them are 71% off (mark 50%), and 24 of 27 go the right way. This missed our marks. A search with twice the effort, from another seed, found a lower form, by over 0.02 J/m², in 3 of 34 films with an ending or moved ions that keep their phase. The largest gain was 0.09 J/m², or 8% of their mean surface energy. The records give the forms so found, but a film with no such start may have missed as much. With hydrogen on the faces, the levels depend on which of several nearly tied arrangements is lowest. In 33 of our first 94 watered films with several forms, those within 0.1 eV of each other differed by over 0.5 eV in the vacuum's step, and by up to 1.9 eV, or 30% of an ionisation energy. One-shot gaps are wider than self-consistent ones by 10% in TiO2, 32% in CeO2, and within 5% of them in our other compounds that had both."], "members": [{"member": "at -3% biaxial strain", "note": "The bare film that its change counts from is only metastable, 0.24 J/m² over one that has left the phase, in r²SCAN+rVV10.", "r²SCAN+rVV10": 6.41, "one-shot HSE06": 7.15, "HSE06": 7.09}, {"member": "at -1.5% biaxial strain", "note": "The bare film that its change counts from is only metastable, 0.10 J/m² over one that has left the phase, in r²SCAN+rVV10.", "r²SCAN+rVV10": 6.33, "one-shot HSE06": 7.08, "HSE06": 7.01}, {"member": "at its crystal's own lattice", "note": "The bare film that its change counts from is only metastable, 0.27 J/m² over one that has left the phase, in r²SCAN+rVV10.", "r²SCAN+rVV10": 6.26, "one-shot HSE06": 7.02, "HSE06": 6.94}, {"member": "at +1.5% biaxial strain", "note": "The bare film that its change counts from is only metastable, 0.25 J/m² over one that has left the phase, in r²SCAN+rVV10.", "r²SCAN+rVV10": 6.78, "one-shot HSE06": 7.53, "HSE06": 7.51}, {"member": "at +3% biaxial strain", "note": "The bare film that its change counts from is only metastable, 0.20 J/m² over one that has left the phase, in r²SCAN+rVV10.", "r²SCAN+rVV10": 6.74, "one-shot HSE06": 7.49, "HSE06": 7.47}, {"member": "with its lattice free", "r²SCAN+rVV10": 6.29, "one-shot HSE06": 7.04, "HSE06": 6.97}], "agreement": {"margin": 0.05, "all methods": {"on_each_member's_sign": {"agree": 6, "disagree": 0}, "on_each_pair's_order": {"agree": 12, "disagree": 0, "too_close_to_tell": 3}}, "one-shot HSE06 against r²SCAN+rVV10": {"on_each_member's_sign": {"agree": 6, "disagree": 0}, "on_each_pair's_order": {"agree": 12, "disagree": 0, "too_close_to_tell": 3}, "mean_difference": 0.75, "mean_absolute_difference_as_percent_of_the_mean_size": 11.6, "mean_absolute_difference_in_changes_between_members_as_percent_of_their_mean_size": 2.5}, "HSE06 against r²SCAN+rVV10": {"on_each_member's_sign": {"agree": 6, "disagree": 0}, "on_each_pair's_order": {"agree": 12, "disagree": 0, "too_close_to_tell": 3}, "mean_difference": 0.697, "mean_absolute_difference_as_percent_of_the_mean_size": 10.8, "mean_absolute_difference_in_changes_between_members_as_percent_of_their_mean_size": 9.9}}}, {"quantity": "the energy of the change from the bare film, against free H2O at 0 K, in eV for each pair of charges", "methods_and_checks": ["Single points, in VASP unless another code is named, on r²SCAN+rVV10 structures that the learned potential PET-MAD searched, at 0 K with static nuclei. One-shot HSE06 is HSE06's energy and levels on r²SCAN+rVV10's orbitals, without self-consistency. It hasn't been checked against measurements. A search with twice the effort, from another seed, found a lower form, by over 0.02 J/m², in 3 of 34 films with an ending or moved ions that keep their phase. The largest gain was 0.09 J/m², or 8% of their mean surface energy. The records give the forms so found, but a film with no such start may have missed as much."], "members": [{"member": "at -3% biaxial strain", "note": "The bare film that its change counts from is only metastable, 0.24 J/m² over one that has left the phase, in r²SCAN+rVV10.", "r²SCAN+rVV10": -4.239, "r²SCAN": -3.928, "PBEsol": -3.786, "LDA": -4.365, "one-shot HSE06": -3.577, "HSE06": -3.559}, {"member": "at -1.5% biaxial strain", "note": "The bare film that its change counts from is only metastable, 0.10 J/m² over one that has left the phase, in r²SCAN+rVV10.", "r²SCAN+rVV10": -4.053, "r²SCAN": -3.781, "PBEsol": -3.61, "LDA": -4.094, "one-shot HSE06": -3.424, "HSE06": -3.406}, {"member": "at its crystal's own lattice", "note": "The bare film that its change counts from is only metastable, 0.27 J/m² over one that has left the phase, in r²SCAN+rVV10.", "r²SCAN+rVV10": -3.717, "r²SCAN": -3.466, "PBEsol": -3.276, "LDA": -3.613, "one-shot HSE06": -3.087, "HSE06": -3.07}, {"member": "at +1.5% biaxial strain", "note": "The bare film that its change counts from is only metastable, 0.25 J/m² over one that has left the phase, in r²SCAN+rVV10.", "r²SCAN+rVV10": -3.156, "r²SCAN": -3.005, "PBEsol": -2.821, "LDA": -3.079, "one-shot HSE06": -2.736, "HSE06": -2.727}, {"member": "at +3% biaxial strain", "note": "The bare film that its change counts from is only metastable, 0.20 J/m² over one that has left the phase, in r²SCAN+rVV10.", "r²SCAN+rVV10": -2.904, "r²SCAN": -2.774, "PBEsol": -2.549, "LDA": -2.7, "one-shot HSE06": -2.46, "HSE06": -2.451}], "agreement": {"margin": 0.03, "all methods": {"on_each_member's_sign": {"agree": 5, "disagree": 0}, "on_each_pair's_order": {"agree": 10, "disagree": 0}}, "r²SCAN against r²SCAN+rVV10": {"on_each_member's_sign": {"agree": 5, "disagree": 0}, "on_each_pair's_order": {"agree": 10, "disagree": 0}, "mean_difference": 0.223, "mean_absolute_difference_as_percent_of_the_mean_size": 6.2, "mean_absolute_difference_in_changes_between_members_as_percent_of_their_mean_size": 13.5}, "PBEsol against r²SCAN+rVV10": {"on_each_member's_sign": {"agree": 5, "disagree": 0}, "on_each_pair's_order": {"agree": 10, "disagree": 0}, "mean_difference": 0.405, "mean_absolute_difference_as_percent_of_the_mean_size": 11.2, "mean_absolute_difference_in_changes_between_members_as_percent_of_their_mean_size": 9.1}, "LDA against r²SCAN+rVV10": {"on_each_member's_sign": {"agree": 5, "disagree": 0}, "on_each_pair's_order": {"agree": 10, "disagree": 0}, "mean_difference": 0.0436, "mean_absolute_difference_as_percent_of_the_mean_size": 3.1, "mean_absolute_difference_in_changes_between_members_as_percent_of_their_mean_size": 22.6}, "one-shot HSE06 against r²SCAN+rVV10": {"on_each_member's_sign": {"agree": 5, "disagree": 0}, "on_each_pair's_order": {"agree": 10, "disagree": 0}, "mean_difference": 0.557, "mean_absolute_difference_as_percent_of_the_mean_size": 15.4, "mean_absolute_difference_in_changes_between_members_as_percent_of_their_mean_size": 18.8}, "HSE06 against r²SCAN+rVV10": {"on_each_member's_sign": {"agree": 5, "disagree": 0}, "on_each_pair's_order": {"agree": 10, "disagree": 0}, "mean_difference": 0.571, "mean_absolute_difference_as_percent_of_the_mean_size": 15.8, "mean_absolute_difference_in_changes_between_members_as_percent_of_their_mean_size": 19.5}}}, {"quantity": "the mean surface stress, in N/m", "methods_and_checks": ["Single points, in VASP unless another code is named, on r²SCAN+rVV10 structures that the learned potential PET-MAD searched, at 0 K with static nuclei. One-shot HSE06 is HSE06's energy and levels on r²SCAN+rVV10's orbitals, without self-consistency. It hasn't been checked against measurements. A search with twice the effort, from another seed, found a lower form, by over 0.02 J/m², in 3 of 34 films with an ending or moved ions that keep their phase. The largest gain was 0.09 J/m², or 8% of their mean surface energy. The records give the forms so found, but a film with no such start may have missed as much."], "members": [{"member": "at -3% biaxial strain", "note": "The bare film that its change counts from is only metastable, 0.24 J/m² over one that has left the phase, in r²SCAN+rVV10.", "r²SCAN+rVV10": 3.84}, {"member": "at -1.5% biaxial strain", "note": "The bare film that its change counts from is only metastable, 0.10 J/m² over one that has left the phase, in r²SCAN+rVV10.", "r²SCAN+rVV10": 3.45}, {"member": "at its crystal's own lattice", "note": "The bare film that its change counts from is only metastable, 0.27 J/m² over one that has left the phase, in r²SCAN+rVV10.", "r²SCAN+rVV10": 3.05}, {"member": "at +1.5% biaxial strain", "note": "The bare film that its change counts from is only metastable, 0.25 J/m² over one that has left the phase, in r²SCAN+rVV10.", "r²SCAN+rVV10": -0.18}, {"member": "at +3% biaxial strain", "note": "The bare film that its change counts from is only metastable, 0.20 J/m² over one that has left the phase, in r²SCAN+rVV10.", "r²SCAN+rVV10": -0.03}]}, {"quantity": "the vacuum's level beside the polarisation's negative face, over that beside its positive one, in eV", "methods_and_checks": ["Single points, in VASP unless another code is named, on r²SCAN+rVV10 structures that the learned potential PET-MAD searched, at 0 K with static nuclei. One-shot HSE06 is HSE06's energy and levels on r²SCAN+rVV10's orbitals, without self-consistency. It hasn't been checked against measurements. A search with twice the effort, from another seed, found a lower form, by over 0.02 J/m², in 3 of 34 films with an ending or moved ions that keep their phase. The largest gain was 0.09 J/m², or 8% of their mean surface energy. The records give the forms so found, but a film with no such start may have missed as much. With hydrogen on the faces, the levels depend on which of several nearly tied arrangements is lowest. In 33 of our first 94 watered films with several forms, those within 0.1 eV of each other differed by over 0.5 eV in the vacuum's step, and by up to 1.9 eV, or 30% of an ionisation energy."], "members": [{"member": "at -3% biaxial strain", "note": "The bare film that its change counts from is only metastable, 0.24 J/m² over one that has left the phase, in r²SCAN+rVV10.", "r²SCAN+rVV10": -0.08, "r²SCAN": -0.09, "PBEsol": -0.07, "LDA": -0.03}, {"member": "at -1.5% biaxial strain", "note": "The bare film that its change counts from is only metastable, 0.10 J/m² over one that has left the phase, in r²SCAN+rVV10.", "r²SCAN+rVV10": -0.12, "r²SCAN": -0.12, "PBEsol": -0.1, "LDA": -0.06}, {"member": "at its crystal's own lattice", "note": "The bare film that its change counts from is only metastable, 0.27 J/m² over one that has left the phase, in r²SCAN+rVV10.", "r²SCAN+rVV10": -0.19, "r²SCAN": -0.2, "PBEsol": -0.17, "LDA": -0.13}, {"member": "at +1.5% biaxial strain", "note": "The bare film that its change counts from is only metastable, 0.25 J/m² over one that has left the phase, in r²SCAN+rVV10.", "r²SCAN+rVV10": -1.63, "r²SCAN": -1.64, "PBEsol": -1.45, "LDA": -1.38}, {"member": "at +3% biaxial strain", "note": "The bare film that its change counts from is only metastable, 0.20 J/m² over one that has left the phase, in r²SCAN+rVV10.", "r²SCAN+rVV10": -1.75, "r²SCAN": -1.76, "PBEsol": -1.56, "LDA": -1.5}, {"member": "with its lattice free", "r²SCAN+rVV10": -0.01, "r²SCAN": -0.02, "PBEsol": 0.0, "LDA": 0.03}], "agreement": {"margin": 0.05, "all methods": {"on_each_member's_sign": {"agree": 4, "disagree": 0, "too_close_to_tell": 2}, "on_each_pair's_order": {"agree": 14, "disagree": 0, "too_close_to_tell": 1}}, "r²SCAN against r²SCAN+rVV10": {"on_each_member's_sign": {"agree": 5, "disagree": 0, "too_close_to_tell": 1}, "on_each_pair's_order": {"agree": 14, "disagree": 0, "too_close_to_tell": 1}, "mean_difference": -0.00833, "mean_absolute_difference_as_percent_of_the_mean_size": 1.3, "mean_absolute_difference_in_changes_between_members_as_percent_of_their_mean_size": 0.4}, "PBEsol against r²SCAN+rVV10": {"on_each_member's_sign": {"agree": 5, "disagree": 0, "too_close_to_tell": 1}, "on_each_pair's_order": {"agree": 14, "disagree": 0, "too_close_to_tell": 1}, "mean_difference": 0.0717, "mean_absolute_difference_as_percent_of_the_mean_size": 11.4, "mean_absolute_difference_in_changes_between_members_as_percent_of_their_mean_size": 10.5}, "LDA against r²SCAN+rVV10": {"on_each_member's_sign": {"agree": 4, "disagree": 0, "too_close_to_tell": 2}, "on_each_pair's_order": {"agree": 14, "disagree": 0, "too_close_to_tell": 1}, "mean_difference": 0.118, "mean_absolute_difference_as_percent_of_the_mean_size": 18.8, "mean_absolute_difference_in_changes_between_members_as_percent_of_their_mean_size": 12.3}}}, {"quantity": "the polar shift in the film's middle, as a percentage of the crystal's", "methods_and_checks": ["Single points, in VASP unless another code is named, on r²SCAN+rVV10 structures that the learned potential PET-MAD searched, at 0 K with static nuclei. One-shot HSE06 is HSE06's energy and levels on r²SCAN+rVV10's orbitals, without self-consistency. It hasn't been checked against measurements. A search with twice the effort, from another seed, found a lower form, by over 0.02 J/m², in 3 of 34 films with an ending or moved ions that keep their phase. The largest gain was 0.09 J/m², or 8% of their mean surface energy. The records give the forms so found, but a film with no such start may have missed as much. With hydrogen on the faces, the levels depend on which of several nearly tied arrangements is lowest. In 33 of our first 94 watered films with several forms, those within 0.1 eV of each other differed by over 0.5 eV in the vacuum's step, and by up to 1.9 eV, or 30% of an ionisation energy."], "members": [{"member": "at -3% biaxial strain", "note": "The bare film that its change counts from is only metastable, 0.24 J/m² over one that has left the phase, in r²SCAN+rVV10.", "r²SCAN+rVV10": 111.0}, {"member": "at -1.5% biaxial strain", "note": "The bare film that its change counts from is only metastable, 0.10 J/m² over one that has left the phase, in r²SCAN+rVV10.", "r²SCAN+rVV10": 111.0}, {"member": "at its crystal's own lattice", "note": "The bare film that its change counts from is only metastable, 0.27 J/m² over one that has left the phase, in r²SCAN+rVV10.", "r²SCAN+rVV10": 112.0}, {"member": "at +1.5% biaxial strain", "note": "The bare film that its change counts from is only metastable, 0.25 J/m² over one that has left the phase, in r²SCAN+rVV10.", "r²SCAN+rVV10": 103.0}, {"member": "at +3% biaxial strain", "note": "The bare film that its change counts from is only metastable, 0.20 J/m² over one that has left the phase, in r²SCAN+rVV10.", "r²SCAN+rVV10": 107.0}, {"member": "with its lattice free", "r²SCAN+rVV10": 116.0}]}]}